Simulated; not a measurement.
{"material": "amorphous SiO₂/largely crystalline HfO₂ with an oxide layer of 50% La and 50% Zr", "family": "dipole layers between amorphous silica and largely crystalline hafnia", "design": {"dopant": "Zr", "codopant": "La", "share": 50}, "added_cations_1e14_per_cm2": {"La": 3.63, "Zr": 3.63}, "method": "Learned potentials made this structure. NEP89 quenched the two films, and PET-MAD relaxed them, and then, with every mass set to 25 u, melted the middle of the stack at 5000 K, held it at 3200 K for 4.5 ps, cooled it to 1400 K in 9 ps and then to 100 K, and relaxed it. r²SCAN at 500 eV (PAW, Γ point, dipole correction) then relaxed it for up to 12 steps, towards 0.12 eV/Å. Atoms tagged 0 stayed where the potentials put them, and those tagged 2 moved as one body. The undoped stacks' and crystalline oxides' values were calculated beforehand in the DFT code, with the same PAW files. A threshold shift is the vacuum step of a blank, which is the same stack with a layer of HfO₂, less this stack's.", "check_against_measurements": "This method missed its check: for six elements, differences between mean shifts were 0.32 V off, where 0.25 was allowed and predicting no change gives 0.44. That supports a large change's direction, and not its size. The other quantities are unchecked. No measured shift was compared for Zr.", "limits": "There is no silicon channel, gate metal or fixed charge, and the layer was put at the interface by hand. The potentials have no explicit long-range electrostatics. PET-MAD's energies favour large dipoles more than r²SCAN's do, so it probably exaggerates differences between layers. The slab's free faces can set its gap. The melt's height is fixed by an assumed volume for each oxide, which the added thickness mostly repeats.", "note": "This is one small glass. Its step scatters from glass to glass by 0.6 to 1.2 V, depending on the layer, so only the mean of many is a prediction. A state's shares are as the DFT code divides it among the atoms, and another division would give other shares.", "zero_of_the_shifts": "The blank only adds HfO₂ to HfO₂, which should shift nothing, yet its vacuum step lies 0.26 ± 0.05 V from that of the stack with no layer, for an unknown cause. So the zero of these shifts is unsure by about that much, and those from the blank were mostly more negative than the measured ones.", "threshold_shift_of_all_cells_V": {"mean": -0.437, "standard_error": 0.067, "cells": 128, "mean_from_the_stack_with_no_layer": -0.173}, "r2SCAN": {"vacuum_step_hafnia_less_silica_eV": -0.568, "slab_gap_eV": 4.102, "highest_filled_state_shares": {"O": 0.95, "Si": 0.0, "Hf": 0.02, "Zr": 0.01, "La": 0.01}, "lowest_empty_state_shares": {"O": 0.39, "Si": 0.0, "Hf": 0.6, "Zr": 0.0, "La": 0.0}, "threshold_shift_V": -1.289, "largest_force_left_eV_per_angstrom": 0.082, "dopants": {"La": {"effective_coordination_number": 4.4, "oxygen_bond_angstrom": 2.333, "share_of_its_oxygens_on_Si": 0.44, "share_of_its_oxygens_on_Hf": 0.5}, "Zr": {"effective_coordination_number": 5.16, "oxygen_bond_angstrom": 2.069, "share_of_its_oxygens_on_Si": 0.18, "share_of_its_oxygens_on_Hf": 0.68}}, "Si_O_Si_bridges": 43, "oxygens_on_one_Si": 10, "O_O_bonds": 0}, "structure_from_the_learned_potentials": {"cell_angstrom": [10.5, 10.5, 29.0], "elements": "O O Si O Si O O O O O Si Si O O O O O O O Si O O Si O O O O O Si O O O O Si O Si O Si O O Si O O O Si O O O Si O Si Si Si Si Si O O O O O O O O O Si Si Si Si O Si O Si Hf O O O Hf Hf O O O O O O Hf Hf O O O O O O O O O O O O O O O Hf Hf O O Hf Hf O O Hf Hf O O O Hf O O Hf Hf Hf O Hf O O O O O Hf O O Hf Hf O Hf O O O O Hf Hf O O Hf Hf O Zr Zr La O O Zr O La O Zr O O La La O O O O O O O", "tags": "0001001101111000001110110011010100000101011001001011111111001111100000001122122121212221211112212222221121111222212211221121211222112111121211121111111111111111111111", "positions_angstrom": [[3.497, 2.172, 6.106], [4.709, 10.22, 8.433], [0.591, 2.062, 8.468], [7.437, 2.585, 9.176], [2.102, 1.363, 6.116], [1.678, 7.81, 5.008], [0.888, 2.059, 10.074], [2.988, 3.176, 11.396], [9.574, 1.588, 8.124], [8.67, 0.516, 10.314], [6.796, 3.994, 9.609], [8.546, 5.848, 11.519], [5.438, 3.94, 10.512], [1.025, 2.388, 5.45], [9.637, 4.157, 6.199], [4.038, 8.484, 5.66], [7.383, 0.137, 8.075], [5.687, 0.768, 6.266], [3.055, 6.279, 14.775], [4.038, 4.415, 11.181], [9.644, 6.594, 10.506], [10.448, 8.305, 8.741], [4.55, 1.015, 9.411], [7.884, 4.737, 10.55], [1.365, 6.654, 7.388], [8.922, 6.267, 7.819], [7.706, 7.899, 9.427], [2.4, 7.813, 9.668], [2.509, 8.99, 5.766], [9.58, 9.831, 12.35], [2.26, 10.498, 5.241], [3.101, 0.867, 10.12], [4.19, 7.248, 8.037], [8.236, 1.189, 8.943], [9.948, 6.637, 5.473], [6.011, 10.142, 7.407], [7.526, 5.428, 5.779], [3.827, 6.909, 9.561], [5.747, 3.474, 6.181], [6.268, 9.282, 11.172], [4.978, 2.168, 6.72], [7.382, 6.99, 11.855], [8.983, 5.439, 12.988], [4.911, 2.234, 8.363], [9.001, 5.64, 6.328], [5.641, 6.78, 14.277], [5.216, 6.1, 6.141], [1.629, 1.094, 7.664], [1.555, 1.012, 14.12], [0.963, 3.523, 7.828], [4.442, 5.68, 14.156], [9.167, 7.255, 9.076], [5.946, 0.174, 11.903], [2.167, 1.818, 11.068], [6.643, 7.849, 10.68], [3.371, 5.454, 10.094], [4.263, 5.104, 12.625], [1.768, 0.902, 12.387], [6.573, 4.87, 8.234], [2.074, 9.091, 7.319], [7.304, 0.665, 12.577], [5.581, 1.132, 10.63], [9.422, 2.078, 12.394], [5.194, 7.19, 10.361], [8.809, 0.687, 11.95], [6.244, 4.941, 6.626], [4.938, 7.596, 6.668], [1.471, 7.997, 8.314], [6.199, 8.6, 6.941], [1.042, 6.544, 5.79], [1.518, 5.007, 5.506], [0.704, 3.779, 6.225], [9.995, 9.244, 16.173], [8.049, 4.951, 20.223], [6.368, 6.549, 22.177], [9.868, 4.026, 21.987], [6.187, 4.008, 19.772], [8.118, 5.434, 22.469], [8.114, 9.313, 23.923], [10.12, 10.441, 18.144], [6.368, 4.025, 21.985], [9.89, 5.472, 18.344], [2.868, 6.549, 22.178], [3.11, 7.843, 18.513], [4.617, 5.435, 22.469], [1.116, 0.186, 22.455], [8.121, 6.874, 23.989], [9.526, 2.343, 19.027], [9.867, 1.306, 22.169], [3.033, 1.346, 14.711], [9.606, 7.993, 17.921], [8.08, 2.57, 16.668], [6.451, 10.352, 18.258], [4.615, 9.314, 23.927], [4.618, 6.874, 23.992], [1.324, 2.95, 19.969], [6.365, 9.277, 21.973], [4.616, 4.06, 23.938], [9.868, 6.552, 22.167], [4.615, 1.618, 23.984], [9.868, 9.28, 21.971], [6.368, 8.024, 23.559], [2.741, 9.273, 19.817], [7.334, 7.142, 16.482], [2.868, 9.275, 21.973], [0.973, 6.736, 14.688], [9.992, 4.108, 19.836], [8.199, 10.431, 20.234], [4.917, 9.643, 15.99], [1.116, 5.434, 22.468], [9.868, 8.022, 23.554], [1.118, 4.06, 23.94], [1.117, 1.618, 23.986], [0.458, 4.933, 15.106], [2.868, 8.023, 23.56], [2.867, 1.301, 22.167], [8.475, 10.398, 16.244], [4.838, 1.15, 18.563], [9.868, 2.768, 23.567], [6.367, 2.767, 23.565], [1.23, 7.684, 16.467], [8.2, 1.09, 17.959], [8.116, 4.06, 23.941], [2.417, 5.133, 18.0], [2.866, 4.025, 21.984], [4.683, 10.138, 20.259], [1.131, 5.406, 20.341], [4.616, 0.185, 22.453], [1.113, 6.873, 23.989], [6.367, 1.302, 22.171], [6.33, 3.476, 16.208], [9.821, 9.121, 19.777], [8.117, 1.618, 23.987], [1.14, 6.742, 18.273], [1.055, 10.454, 20.366], [6.093, 7.544, 18.788], [1.01, 8.012, 19.845], [1.116, 9.313, 23.926], [2.861, 4.309, 19.807], [8.117, 0.188, 22.454], [1.368, 2.31, 17.116], [6.661, 2.208, 19.042], [6.566, 9.131, 19.872], [2.867, 2.767, 23.563], [0.839, 10.191, 14.747], [7.706, 6.615, 14.598], [7.969, 6.571, 18.361], [9.197, 3.202, 14.339], [7.561, 4.791, 15.169], [1.282, 7.333, 12.848], [4.948, 0.767, 14.917], [4.744, 4.49, 15.232], [0.944, 9.002, 11.674], [6.333, 2.187, 14.68], [1.005, 1.415, 18.729], [4.265, 2.839, 19.524], [4.822, 2.075, 16.798], [4.805, 7.62, 16.792], [2.375, 3.676, 15.792], [8.235, 7.833, 20.034], [4.805, 0.065, 12.996], [6.508, 4.847, 17.975], [2.889, 0.345, 18.532], [0.821, 2.398, 14.383], [4.615, 5.249, 20.358], [9.533, 7.708, 14.872]]}, "structure_after_r2SCAN": {"cell_angstrom": [10.5, 10.5, 29.0], "elements": "O O Si O Si O O O O O Si Si O O O O O O O Si O O Si O O O O O Si O O O O Si O Si O Si O O Si O O O Si O O O Si O Si Si Si Si Si O O O O O O O O O Si Si Si Si O Si O Si Hf O O O Hf Hf O O O O O O Hf Hf O O O O O O O O O O O O O O O Hf Hf O O Hf Hf O O Hf Hf O O O Hf O O Hf Hf Hf O Hf O O O O O Hf O O Hf Hf O Hf O O O O Hf Hf O O Hf Hf O Zr Zr La O O Zr O La O Zr O O La La O O O O O O O", "tags": "0001001101111000001110110011010100000101011001001011111111001111100000001122122121212221211112212222221121111222212211221121211222112111121211121111111111111111111111", "positions_angstrom": [[3.497, 2.172, 6.106], [4.709, 10.22, 8.433], [0.591, 2.062, 8.468], [7.434, 2.581, 9.129], [2.102, 1.363, 6.116], [1.678, 7.81, 5.008], [0.911, 2.099, 10.06], [3.036, 3.248, 11.361], [9.574, 1.588, 8.124], [8.68, 0.533, 10.32], [6.83, 3.987, 9.594], [8.618, 5.83, 11.442], [5.481, 3.941, 10.494], [1.025, 2.388, 5.45], [9.637, 4.157, 6.199], [4.038, 8.484, 5.66], [7.383, 0.137, 8.075], [5.687, 0.768, 6.266], [3.226, 6.521, 14.603], [4.1, 4.468, 11.147], [9.687, 6.576, 10.433], [10.448, 8.305, 8.741], [4.575, 1.019, 9.401], [7.955, 4.692, 10.514], [1.365, 6.654, 7.388], [8.922, 6.267, 7.819], [7.721, 7.925, 9.397], [2.41, 7.844, 9.655], [2.509, 8.99, 5.766], [9.588, 9.924, 12.4], [2.26, 10.498, 5.241], [3.124, 0.924, 10.082], [4.19, 7.248, 8.037], [8.236, 1.189, 8.943], [9.948, 6.637, 5.473], [6.011, 10.142, 7.407], [7.526, 5.428, 5.779], [3.838, 6.958, 9.566], [5.747, 3.474, 6.181], [6.404, 9.287, 11.239], [4.978, 2.168, 6.72], [7.428, 6.94, 11.776], [9.143, 5.514, 12.892], [4.911, 2.234, 8.363], [9.001, 5.64, 6.328], [5.803, 7.001, 14.08], [5.216, 6.1, 6.141], [1.629, 1.094, 7.664], [1.709, 1.203, 14.019], [0.963, 3.523, 7.828], [4.612, 5.899, 14.024], [9.173, 7.269, 9.052], [5.997, 0.194, 11.886], [2.216, 1.899, 11.022], [6.679, 7.867, 10.666], [3.422, 5.484, 10.053], [4.374, 5.201, 12.553], [1.848, 0.973, 12.316], [6.573, 4.87, 8.234], [2.074, 9.091, 7.319], [7.319, 0.746, 12.581], [5.641, 1.104, 10.58], [9.446, 2.17, 12.331], [5.193, 7.294, 10.358], [8.823, 0.769, 11.96], [6.244, 4.941, 6.626], [4.938, 7.596, 6.668], [1.471, 7.997, 8.314], [6.199, 8.6, 6.941], [1.042, 6.544, 5.79], [1.518, 5.007, 5.506], [0.704, 3.779, 6.225], [10.131, 9.436, 15.99], [8.261, 5.198, 19.977], [6.585, 6.791, 21.93], [10.085, 4.268, 21.74], [6.386, 4.238, 19.549], [8.334, 5.676, 22.222], [8.33, 9.555, 23.676], [10.317, 10.654, 17.904], [6.585, 4.267, 21.738], [10.106, 5.683, 18.104], [3.084, 6.79, 21.932], [3.329, 8.044, 18.326], [4.834, 5.677, 22.222], [1.333, 0.428, 22.208], [8.338, 7.116, 23.742], [9.73, 2.574, 18.799], [10.084, 1.548, 21.922], [3.194, 1.552, 14.565], [9.77, 8.211, 17.728], [8.28, 2.786, 16.452], [6.658, 10.596, 18.049], [4.832, 9.556, 23.68], [4.834, 7.115, 23.745], [1.533, 3.19, 19.707], [6.581, 9.519, 21.726], [4.832, 4.302, 23.691], [10.084, 6.794, 21.92], [4.832, 1.86, 23.737], [10.084, 9.522, 21.724], [6.585, 8.266, 23.312], [2.943, 9.503, 19.584], [7.53, 7.358, 16.282], [3.084, 9.517, 21.726], [1.146, 6.938, 14.526], [10.206, 4.333, 19.592], [8.415, 10.683, 19.983], [5.049, 9.91, 15.967], [1.333, 5.676, 22.221], [10.084, 8.264, 23.307], [1.335, 4.302, 23.693], [1.334, 1.86, 23.739], [0.662, 5.149, 14.969], [3.084, 8.265, 23.313], [3.083, 1.543, 21.92], [8.616, 10.598, 16.044], [5.022, 1.363, 18.337], [10.084, 3.01, 23.32], [6.584, 3.009, 23.318], [1.405, 7.906, 16.287], [8.398, 1.303, 17.749], [8.333, 4.302, 23.694], [2.644, 5.343, 17.757], [3.082, 4.266, 21.737], [4.89, 10.378, 20.023], [1.355, 5.649, 20.087], [4.832, 0.427, 22.206], [1.329, 7.115, 23.742], [6.584, 1.543, 21.924], [6.497, 3.685, 16.061], [10.023, 9.348, 19.551], [8.334, 1.86, 23.74], [1.356, 6.946, 18.072], [1.255, 10.689, 20.127], [6.306, 7.783, 18.58], [1.213, 8.252, 19.608], [1.332, 9.555, 23.679], [3.084, 4.532, 19.571], [8.334, 0.43, 22.207], [1.514, 2.476, 16.85], [6.848, 2.464, 18.752], [6.776, 9.374, 19.644], [3.084, 3.009, 23.316], [0.983, 10.412, 14.666], [7.877, 6.802, 14.416], [8.17, 6.8, 18.175], [9.38, 3.388, 14.261], [7.692, 4.989, 15.007], [1.42, 7.496, 12.657], [5.098, 0.971, 14.801], [4.929, 4.764, 15.146], [0.933, 9.17, 11.57], [6.448, 2.42, 14.516], [1.193, 1.632, 18.496], [4.477, 3.062, 19.31], [4.933, 2.326, 16.602], [4.992, 7.803, 16.61], [2.577, 3.888, 15.6], [8.436, 8.073, 19.841], [4.833, 0.11, 12.946], [6.698, 5.094, 17.77], [3.08, 0.568, 18.308], [1.022, 2.632, 14.149], [4.827, 5.49, 20.114], [9.713, 7.873, 14.683]]}, "run_times": ["melt and quench of 2 cells with the learned potential PET-MAD, 64 runs (166 atoms): 2,901 to 5,282 s each on 4 vCPUs (AMD EPYC, Intel Xeon).", "r²SCAN relaxation, 128 runs (166 atoms): 140 to 1,942 s each on 16 vCPUs (AMD EPYC, Intel Xeon).", "HSE06 single point, 4 runs (166 atoms): 425 to 568 s each on 16 vCPUs (AMD EPYC)."]}